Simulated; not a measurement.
{"formula": "Ba4Zn3F14", "space_group": "P-62m", "property": "electronic permittivity and Born charges", "method": {"name": "HSE06 perturbation theory, with the ions held, on the structure from r²SCAN", "program": "dft", "known_error": "In our tests of HSE06 on 19 crystals without moments, the electronic permittivity was typically 2% from the measured one, and at worst 35% too low."}, "notes": ["The indices and the reflectance, at normal incidence, hold well below the gap and above the vibrations, and the polarisability is by Clausius and Mossotti's relation.", "Tensors have x along a and y in the plane of a and b, and a Born tensor is that of the atom at its site's listed position, with a row for each direction of the field. An element's sites are numbered in the structure's order.", "The structure's stability wasn't tested in HSE06.", "The remaining notes are on the crystal's structure and ground state.", "The gap of a halide in r²SCAN is typically 25 to 35% too narrow, by our tests."], "structure": {"cell": {"a": 7.09, "c": 7.428}, "sites": [["Ba", "2c", "1/3", "2/3", 0], ["Ba", "2e", 0, 0, 0.2431], ["Zn", "3g", 0.4729, 0, 0.5], ["F", "2d", "1/3", "2/3", 0.5], ["F", "3f", 0.73, 0, 0], ["F", "3g", 0.7503, 0, 0.5], ["F", "6i", 0.3947, 0, 0.2477]], "relaxed_in": "r²SCAN", "starting_structure": "a guess, made by putting other elements into another crystal's structure, and relaxing or resizing it with learned potentials"}, "values": {"electronic_permittivity": 2.32, "refractive_index": 1.52, "principal_refractive_indices": [1.524, 1.524, 1.524], "birefringence": 0.0, "reflectance_below_the_gap": 0.043, "electronic_polarisability_Å3_per_formula_unit": 23.6, "electronic_permittivity_tensor": [[2.32, 0, 0], [0, 2.32, 0], [0, 0, 2.32]], "born_charges_e": [{"site": "Ba1", "mean": 2.63, "tensor": [[2.75, 0.03, 0], [-0.03, 2.75, 0], [0, 0, 2.38]]}, {"site": "Ba2", "mean": 2.63, "tensor": [[2.55, 0, 0], [0, 2.55, 0], [0, 0, 2.79]]}, {"site": "Zn", "mean": 2.23, "tensor": [[2.12, 0, 0], [0, 2.34, 0], [0, 0, 2.22]]}, {"site": "F1", "mean": -1.17, "tensor": [[-1.37, -0.03, 0], [0.03, -1.37, 0], [0, 0, -0.78]]}, {"site": "F2", "mean": -1.32, "tensor": [[-1.55, 0, 0], [0, -1.28, 0], [0, 0, -1.14]]}, {"site": "F3", "mean": -1.25, "tensor": [[-1.62, 0, 0], [0, -0.97, 0], [0, 0, -1.16]]}, {"site": "F4", "mean": -1.19, "tensor": [[-1.12, 0, -0.06], [0, -1.03, 0], [-0.03, 0, -1.42]]}]}, "ground_state": {"method": "r²SCAN", "program": "dft", "energy_above_hull_meV_per_atom": 16, "magnetic_order": "none"}, "run_times": {"this_property": ["HSE06 single point (21 atoms, 2×2×2 k-mesh): 11 s on 16 vCPUs (AMD EPYC).", "HSE06 DFPT permittivity and Born charges with their ground state (21 atoms, 2×2×2 k-mesh, further k-points of its own for the field's response): 48 s on 16 vCPUs (AMD EPYC).", "Together these used 16 vCPU-minutes."]}}